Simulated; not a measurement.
{"formula": "HgZnTe2", "space_group": "I-42d", "property": "lattice thermal conductivity", "of": {"temperature_K": 300}, "method": {"name": "the phonons' Boltzmann equation with three-phonon, four-phonon and isotope scattering, and wave-like tunnelling between branches, on forces from r²SCAN+rVV10", "program": "The DFT code, phono3py 4.13 and FourPhonon 1.3, with our own scripts for the force constants", "known_error": "In our test of r²SCAN near 300 K on 7 crystals with such strongly damped phonons, it was typically a factor of 1.4 from the measured value, and mostly too low."}, "notes": ["Hg and Zn are ordered here on sites with like surroundings, over which a real sample may mix them at random. The conductivity is the ordered model's. Scattering by disorder is left out, so the disordered alloy's may be several times lower, above all where it mixes unlike masses.", "The conductivity is a mean over directions, for the perfect lattice as it is at 0 K, whether or not that survives to this temperature.", "The force constants were fitted to the forces in 140 randomly displaced supercells, with Born charges found by perturbation theory with r²SCAN.", "The strongest bonds set the cubic forces' share, which says little of a loosely held atom.", "The carriers' medians are weighted by the heat that each mode carries, and that of the free path needn't be the product of the other two. These medians follow whichever modes still carry the heat, so more scattering can raise them.", "Branches are counted from the lowest at each wavevector.", "The phonons' mesh has 1,210 wavevectors, and a listed mode's share of the heat is that of all its equivalent wavevectors together. The modes nearest Γ also stand for the longer waves that the mesh misses, so their shares, and those of the lowest frequencies, depend on the mesh. The four-phonon rates are sampled at random, so the lifetime and share of a mode that is scattered mostly that way can be far off.", "Tunnelling between branches is in the conductivity, and is left out of the shares of the heat and of the medians.", "The grains' walls are taken to scatter every phonon. The values by axis within one grain have the bulk crystal's tunnelling.", "Wavevectors q are in the reciprocal axes of the conventional cell.", "The values leave out spin–orbit coupling.", "The remaining notes are on the crystal's structure and ground state.", "The ground state's two gaps alone don't show whether spin–orbit coupling has inverted the bands.", "Without spin–orbit coupling, a narrow gap in r²SCAN+rVV10 of a compound of Sb, Te, Hg or Tl can be too wide as well as too narrow.", "With spin–orbit coupling a gap in r²SCAN+rVV10 is usually too narrow, unless the bands are inverted, so it needn't be nearer the real one than the gap without."], "caution": "Some of these results are doubtful; see the notes after them.", "structure": {"cell": {"a": 6.312, "c": 12.513}, "sites": [["Hg", "4a", 0, 0, 0], ["Zn", "4b", 0, 0, 0.5], ["Te", "8d", 0.2757, 0.25, 0.125]], "relaxed_in": "r²SCAN+rVV10", "starting_structure": "a calculated one from the Open Quantum Materials Database"}, "values": {"conductivity_W_per_m_K": 1.0, "conductivity_by_axis_W_per_m_K": {"a": 1.0, "b": 1.0, "c": 1.1}, "isotopically_pure_conductivity_W_per_m_K": 1.1, "conductivity_in_100_nm_grains_W_per_m_K": 0.67, "conductivity_by_axis_within_one_100_nm_grain_W_per_m_K": {"a": 0.68, "b": 0.68, "c": 0.64}, "frequency_below_which_heat_is_carried_in_100_nm_grains_cm-1": {"50%": 35, "90%": 82}, "percent_of_heat_by_the_lowest_three_branches_in_100_nm_grains": 42, "lattice_thermal_diffusivity_mm2_per_s": 0.81, "isochoric_heat_capacity_MJ_per_m3_K": 1.29, "heat_carriers": {"median_free_path_nm": 39, "median_speed_km_per_s": 1.6, "median_lifetime_ps": 29, "percent_of_heat_capacity_that_carries_half_the_heat": 0.45}, "frequency_below_which_heat_is_carried_cm-1": {"50%": 17, "90%": 74}, "percent_of_heat_by_frequency_cm-1": {"0 to 10": 27, "10 to 20": 28, "20 to 30": 9, "30 to 40": 9, "40 to 50": 4, "50 to 60": 3, "60 to 70": 7, "70 to 80": 6, "80 to 90": 2, "over 90": 5}, "percent_of_heat_by_branch": {"1": 29, "2": 21, "3": 12, "4": 3, "5": 5, "6": 5, "7 to 24": 25}, "modes_that_carry_the_most_heat": [{"branch": 1, "at": "q = (1/11, 0, 0)", "equivalent_wavevectors": 4, "frequency_cm-1": 8, "speed_km_per_s": 1.7, "lifetime_ps": 270, "percent_of_heat": 7.9}, {"branch": 2, "at": "q = (1/11, 0, 0)", "equivalent_wavevectors": 4, "frequency_cm-1": 9, "speed_km_per_s": 1.6, "lifetime_ps": 200, "percent_of_heat": 5.5}, {"branch": 3, "at": "q = (0, 0, 1/5)", "equivalent_wavevectors": 2, "frequency_cm-1": 16, "speed_km_per_s": 2.8, "lifetime_ps": 99, "percent_of_heat": 4.5}, {"branch": 1, "at": "q = (1/11, 0, 1/5)", "equivalent_wavevectors": 8, "frequency_cm-1": 9, "speed_km_per_s": 1.1, "lifetime_ps": 160, "percent_of_heat": 3.8}, {"branch": 3, "at": "q = (1/11, 0, 0)", "equivalent_wavevectors": 4, "frequency_cm-1": 15, "speed_km_per_s": 3.0, "lifetime_ps": 43, "percent_of_heat": 3.8}, {"branch": 1, "at": "q = (0, 0, 1/5)", "equivalent_wavevectors": 2, "frequency_cm-1": 9, "speed_km_per_s": 1.7, "lifetime_ps": 210, "percent_of_heat": 3.5}, {"branch": 2, "at": "q = (0, 0, 1/5)", "equivalent_wavevectors": 2, "frequency_cm-1": 9, "speed_km_per_s": 1.7, "lifetime_ps": 210, "percent_of_heat": 3.5}, {"branch": 2, "at": "q = (1/11, 1/11, 1/5)", "equivalent_wavevectors": 8, "frequency_cm-1": 12, "speed_km_per_s": 1.3, "lifetime_ps": 99, "percent_of_heat": 2.7}], "heat_capacity_weighted_anharmonic_linewidth_percent_of_frequency": 4.1, "cubic_forces_at_classical_thermal_displacements_percent_of_harmonic": 24, "four_phonon_percent_of_heat_carrying_phonons_scattering": 31, "tunnelling_percent_of_conductivity": 8}, "ground_state": {"method": "r²SCAN+rVV10", "program": "dft", "energy_above_hull_meV_per_atom": 3, "magnetic_order": "none"}, "notes_on_the_results": {"notes": ["The conductivity would be 63% higher without four-phonon scattering, and unchanged in the relaxation-time approximation. The rise without four-phonon scattering is more than those collisions' share suggests, partly since it rests on modes with little other scattering, which are sampled coarsely.", "Our own correction for the longest sound waves, which phono3py's mesh samples poorly, gives 16% of the conductivity.", "Tunnelling isn't calculated again for the mean values without four-phonon scattering, with one isotope of each element and in grains, but is held at 0.09 W/(m K).", "By the fitted force constants, the lowest optical mode at Γ is 24 cm⁻¹, moving the atoms mostly perpendicular to c, with 69% of its kinetic energy on Hg and 26% on Te; and the lowest mode of the waves that double the cell, at the zone-boundary point q = (0, 0, 1), is 20 cm⁻¹, moving the atoms mostly perpendicular to c, with 74% of its kinetic energy on Hg and 25% on Te. Under 40 cm⁻¹ the fit can be off by tens of cm⁻¹, and can hide a weak instability.", "At 300 K its phonons are strongly damped. Heat then also shifts their frequencies, which is left out, and can change the value by a third or more.", "A separate calculation of its harmonic spectrum, by frozen waves, found no imaginary mode at its own wavevectors."]}, "run_times": {"this_property": ["Drawing of randomly displaced supercells: 2 s on 4 vCPUs (AMD EPYC).", "r²SCAN+rVV10 single point, 128 runs: from 9 s (24 atoms, 12 k-points) to 28 s (32 atoms, 12 k-points) on 16 vCPUs (AMD EPYC), summing to 31 min.", "r²SCAN+rVV10 single point, 16 runs (24 atoms, 9 k-points): 20 to 28 s each on 4 vCPUs (AMD EPYC), summing to 6.9 min.", "r²SCAN DFPT permittivity and Born charges with their ground state (8 atoms, 147 k-points, further k-points of its own for the field's response): 79 s on 16 vCPUs (AMD EPYC).", "phono3py and FourPhonon, phonon Boltzmann transport with three-phonon scattering and randomly sampled four-phonon processes, after a fit of force constants to given forces (8 atoms, 1,210 three-phonon q-points): 3.4 min on 16 vCPUs (AMD EPYC).", "Together these used 9.9 vCPU-hours."]}}